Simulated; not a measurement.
{"formula": "RbCuZrSe3", "space_group": "Cmcm", "property": "a calculation that gave no result", "of": "the paramagnet's gap, local moments and mass enhancement, from its d electrons' repulsion", "method": {"name": "DFT+DMFT, starting from the crystal as relaxed in r²SCAN+rVV10", "program": "Quantum ESPRESSO 7.5", "settings": {"double_counting": "fixed", "bands": "pbesol", "kelvin": 600, "anion_u": true}, "in_general": "Dynamical mean-field theory solves open d shells' density–density repulsion by quantum Monte Carlo, without magnetic order, spin–orbit coupling or correlations between atoms. It starts from DFT, with a fixed U lowering anions' p levels. U is from linear response (±0.5 eV), and J 70% of the atom's. Gaps are mostly within 1 eV of measurement (Fe₂O₃'s is nearly doubled), γ within about threefold. Some Mott insulators stay metallic. This calculation starts from PBEsol's bands. In our tests its gaps on r²SCAN's and PBEsol's bands differed by up to about 0.8 eV, either way. On r²SCAN's its γ was lower in 9 of 10 metals, typically by 15%, and so further below measurement in 8. On r²SCAN's bands over a third of the high-spin oxides of Mn, Fe and Co didn't settle, and so got no values. On PBEsol's, the fluoride MnF₂'s gap is 2 to 4 eV too narrow. Quantum ESPRESSO gives the bands and U. TRIQS gives the orbitals and lattice sums, and w2dynamics the Monte Carlo, which TRIQS repeats. Our own scripts run the loop, fit the self-energy, and derive gaps, masses and γ."}, "notes": ["Its times may leave out other runs that it had begun."], "structure": {"cell": {"a": 3.891, "b": 15.067, "c": 10.187}, "sites": [["Rb", "4c", 0, 0.2543, 0.25], ["Cu", "4c", 0, 0.5346, 0.25], ["Zr", "4a", 0, 0, 0], ["Se", "4c", 0, 0.9374, 0.25], ["Se", "8f", 0, 0.3791, 0.5518]], "relaxed_in": "r²SCAN+rVV10", "starting_structure": "a calculated one from the Alexandria database"}, "notes_on_the_results": {"notes": ["In PBEsol without spin, the d shell of Cu has under 0.25 states in the nearest 1.5 eV of the filled bands or of the empty ones. That is this method's cut-off, so it finds no open shell to correlate."]}, "run_times": {"this_calculation": ["Quantum ESPRESSO, PBEsol ground state with its orbital projections (12 atoms): 57 s on 16 vCPUs (AMD EPYC)."]}}